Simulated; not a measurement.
{"formula": "KCoHfS3", "space_group": "P2_1/m", "property": "altermagnetism and spin splitting", "method": {"name": "r²SCAN", "program": "dft", "known_error": "Its classing of a given order agreed with a second analysis for all 137 antiferromagnets in our tests, so it is as sure as the calculated order and structure."}, "notes": ["These values belong to the calculated collinear order, which may well not be the real one, and another order would have others.", "In the calculated order, spins are opposed in all of the Co–Co pairs at 2.62 Å and in none at 3.68 Å. The real crystal's pattern can be another.", "The values leave out spin–orbit coupling.", "The remaining notes are on the crystal's structure and ground state.", "r²SCAN's large moments can open a gap in a chalcogenide or pnictide of Fe, Co or Ni that is really a metal, as FeSe is, though a real gap may also be over twice as wide.", "r²SCAN can choose the wrong magnetic order, or give one to a crystal that really has none."], "structure": {"cell": {"a": 8.479, "b": 3.684, "c": 9.124, "beta": 111.72}, "sites": [["K", "2e", 0.223, 0.25, 0.248], ["Co", "2e", 0.08, 0.25, 0.6032], ["Hf", "2e", 0.6872, 0.25, 0.1642], ["S", "2e", 0.1183, 0.25, 0.8642], ["S", "2e", 0.5333, 0.25, 0.854], ["S", "2e", 0.7853, 0.25, 0.4584]], "relaxed_in": "r²SCAN", "starting_structure": "a calculated one from the Alexandria database"}, "values": {"is_altermagnet": false, "largest_spin_moment_within_a_sphere_μB": 1.71}, "ground_state": {"method": "r²SCAN", "program": "dft", "energy_above_hull_meV_per_atom": 0, "magnetic_order": "antiferromagnetic"}, "notes_on_the_results": {"notes": ["It isn't an altermagnet, since an inversion takes one spin's atoms to the other's, which makes the two spins' bands the same at every k-point. None of the orders that were searched is one.", "The remaining notes are on the crystal's structure and ground state.", "Against the structure on which the magnetic orders were first compared, the lowest one's relaxation shifts atoms by up to 0.09 Å."]}}